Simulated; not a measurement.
{"formula": "CaPdPt2O6", "space_group": "Cmmm", "property": "relaxed structure and formation energy", "method": {"name": "r²SCAN", "program": "our DFT code", "known_error": "On oxides and halides in our tests, it missed measured formation enthalpies by 0.07 eV per atom and volumes by 1% on average. Its competing phases and elements may have used one too. Put on one zero, their energies agreed within 0.13 meV per atom in nine of ten, but about one magnetic run in fifty ended in another state."}, "notes": ["A learned potential took the relaxation's first steps, and DFT finished it. No distortion of lower symmetry was looked for, except any that an order of spins or orbitals brings, so the crystal may be unstable against one.", "The values with spin–orbit coupling rest on a further run, with no atom moved. All the others leave it out. In our tests on six compounds, our DFT code and VASP differed by 0.01 eV per atom on average in the coupling's effect on the formation energy.", "The hull is built from a list of measured and predicted phases of these elements, in the same method. Most of those were relaxed by a learned potential and then loosely by DFT, which in a few left the potential's cell as it was.", "In our tests the cohesive energies of 22 transition metals missed by 0.4 eV per atom on average, and a compound carries its elements' errors in proportion.", "A label such as O1 counts that element's sites, in the structure's order.", "The formation energy is relative to fcc Ca, fcc Pd (ferromagnetic in r²SCAN, unlike the real metal; the moments lower that metal by about 10 meV per Pd atom), fcc Pt and O₂ molecules.", "Our list of phases has no other structure of this formula, so none was compared."], "caution": "Some of these results are doubtful; see the notes after them.", "values": {"formation_energy_eV_per_atom": -1.252, "energy_above_hull_meV_per_atom": 0, "cohesive_energy_eV_per_atom": 4.71, "band_gap_eV": 0.65, "gap_is_direct": true, "least_direct_gap_eV": 0.65, "density_g_per_cm3": 8.89, "volume_Å3_per_atom": 11.82, "magnetic_order": "none", "formation_energy_with_spin_orbit_eV_per_atom": -1.269, "band_gap_with_spin_orbit_eV": 0.66, "least_direct_gap_with_spin_orbit_eV": 0.66, "dimensions_of_bonding": 3, "is_polar": false, "nearest_neighbours_Å": {"Pd–O": 2.0, "Pt–O": 2.01, "Ca–O": 2.31}, "neighbours": {"Ca": "8 O (4 at 2.31 and 4 at 2.51 Å)", "Pd": "4 O at 2.00 Å [PdO₄ square, angles 83 to 97°]", "Pt": "6 O (2 at 2.01 and 4 at 2.04 Å) [PtO₆ octahedron, angles 76 to 104°]", "O1": "2 Pt at 2.01 Å (128° apart) and 2 Ca at 2.31 Å", "O2": "1 Pd at 2.00 Å, 2 Pt at 2.04 Å and 1 Ca at 2.51 Å"}, "shortest_distances_of_other_pairs_Å": {"Ca–Ca": 3.21, "Pd–Pd": 3.21, "Pt–Pt": 3.21, "Ca–Pt": 3.51, "Pd–Pt": 3.51, "Ca–Pd": 3.62}, "lowest_mixture_of_other_formulas": [{"formula": "Ca2Pt3O8", "space_group": "R-3m", "share_of_atoms": 0.433, "formation_energy_eV_per_atom": -1.543, "structure_is_from": "the Materials Project"}, {"formula": "PtO2", "space_group": "Pnnm", "share_of_atoms": 0.3, "formation_energy_eV_per_atom": -0.625, "structure_is_from": "the Materials Project"}, {"formula": "CaPd3O4", "space_group": "Pm-3n", "share_of_atoms": 0.267, "formation_energy_eV_per_atom": -1.348, "structure_is_from": "the Materials Project"}], "energy_above_that_mixture_meV_per_atom": -36}, "structure": {"cell": {"a": 7.23, "b": 10.198, "c": 3.206}, "sites": [["Ca", "2a", 0, 0, 0], ["Pd", "2b", 0.5, 0, 0], ["Pt", "4f", 0.25, 0.25, 0.5], ["O", "4j", 0, 0.1631, 0.5], ["O", "8p", 0.2064, 0.3695, 0]], "relaxed_in": "r²SCAN", "before_relaxation": {"source": "a guess, made by putting other elements into another crystal's structure, and relaxing or resizing it with learned potentials", "space_group": "Cmmm", "cell": {"a": 7.197, "b": 10.228, "c": 3.203}, "sites": [["Ca", "2a", 0, 0, 0], ["Pd", "2b", 0.5, 0, 0], ["Pt", "4f", 0.25, 0.25, 0.5], ["O", "4j", 0, 0.1638, 0.5], ["O", "8p", 0.2077, 0.3698, 0]]}}, "notes_on_the_results": {"notes": ["With a gap as narrow as this crystal's, r²SCAN can put the wrong valley lowest, as it does in Ge.", "Through its 8 O, Ca shares edges with 2 Ca, 2 Pd and 8 Pt. Through its 4 O, Pd shares edges with 2 Ca, and corners with 8 Pt. Through its 6 O, Pt shares edges with 4 Ca and 2 Pt, and corners with 4 Pd and 2 Pt (Pt–O–Pt 128°).", "The relaxed crystal is itself among the listed phases, one built by analogy with a form of MgPdPt₂O₆.", "No moments survive from a start with parallel spins.", "The band gap is direct, at the zone-boundary point k = (0, 1, 0.5). Here k is in the reciprocal axes of the conventional cell.", "In our tests on compounds of Rh, Ir, Pd, Pt or Au with oxygen or a halogen, so narrow a gap in r²SCAN was typically 45 to 65% narrower than HSE06's, which may itself be too wide."]}, "run_times": {"relaxation_and_ground_state": ["The learned potential PET-MAD, first guess at the structure, which DFT may not use (10 atoms): 17 s on 4 vCPUs (Intel Xeon).", "Our DFT code, r²SCAN single point, 4 runs (10 atoms): from 7 s (96 k-points) to 13 s (384 k-points) on 4 vCPUs (AMD EPYC), summing to 40 s.", "Our DFT code, r²SCAN relaxation (10 atoms, 144 k-points, 6 steps): 13 s on 4 vCPUs (AMD EPYC).", "Our DFT code, r²SCAN single point with band energies (10 atoms, 180 k-points, bands at 189 k-points): 8 s on 16 vCPUs (AMD EPYC).", "Our DFT code, r²SCAN single point with band energies, 2 runs (10 atoms, 180 k-points): 9 s (bands at 19 k-points) and 10 s (bands at 18 k-points) on 4 vCPUs (AMD EPYC).", "Our DFT code, r²SCAN+SOC single point with band energies (10 atoms, 96 k-points, bands at 12 k-points): 8 s on 16 vCPUs (AMD EPYC).", "Together these used 10 vCPU-minutes."]}}